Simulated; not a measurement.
{"material": "amorphous Si₃₄N₂₈C₂₀H₁₈ at 2.262 g/cm³", "family": "covalent amorphous films", "design": {"base": "Si", "second": "H", "second_percent": 18, "third": "N", "third_percent": 28, "fourth": "C", "fourth_percent": 20, "packing": 83}, "nominal_atomic_percent": {"C": 20.0, "H": 18.0, "N": 28.0, "Si": 34.0}, "method": "One cell of this glass, which learned potentials quenched from the melt and DFT then relaxed. One cell's values scatter about the glass's. Springs hindered gas molecules from forming while it was hot, and where there is Si they also hinder any O from bonding to C or H. The density is an input. So fast a quench leaves far more dangling bonds than a real film has, and the composition may really crystallise or unmix. VASP then calculated the cells in r²SCAN+rVV10 at one k-point, without spin. A cell counts as relaxed if no force is over 0.15 eV/Å. A learned potential proposes how the ions follow a strain or a field, and directions in which it slides are pinned. That can leave one cell's modulus a fifth too high. The moduli are Voigt's averages, an upper bound. Neighbours are counted within 0.4 Å of the sum of their covalent radii but not across four-membered rings, and their means are over the atoms other than hydrogen. The mean bond length averages each kind of bond's median, and leaves out bonds to hydrogen. The formation energy is from the elements' crystals and molecules, whose runs had their own cutoff and k-meshes, with no correction. The electrons' responses are plain r²SCAN's. The spectrum is of independent electrons on a finer mesh, with the empty bands raised by HSE06's shift. The index is at 633 nm, from ε∞ in a finite field, with that spectrum's dispersion. A defect's absorption can pull a cell's index below √ε∞.", "check_against_measurements": {"summary": "Against measurements on deposited films, at their measured densities, this method's mean error, and its root-mean-square error in a change, were: Young's modulus 15% high and 31% (9 cases, and 4 with no value); index 31% high and 76% (10 cases, and 7 with no value); dielectric constant κ 4% low and 23% (13 cases, and 1 with no value). Over amorphous materials of all sorts, they were 1% high and 2% for 50 bond lengths, and 1% high and 13% for 53 coordination numbers. The index did no better than predicting no change. No formation energy or thermal conductivity was compared.", "properties": {"Young's modulus": {"bar": "missed, with an error in a change of 31%, against a bar of 22% and 143% for predicting no change", "least_change_taken_as_resolved": "37%"}, "dielectric constant κ": {"bar": "missed, with an error in a change of 23%, against a bar of 15% and 40% for predicting no change", "least_change_taken_as_resolved": "27%"}, "mean bond length": {"bar": "missed, with an error in a change of 2.7% among films, against a bar of 2% and 22% for predicting no change", "least_change_taken_as_resolved": "4%"}, "mean coordination number": {"bar": "missed, with an error in a change of 13% (15% among films), against a bar of 10% and 69% for predicting no change", "least_change_taken_as_resolved": "17%"}}, "failed": {"refractive index": "an error in a change of 76%, against a bar of 3.5% and 18% for predicting no change"}}, "atoms_in_the_cell": {"C": 23, "H": 21, "N": 33, "Si": 39}, "density_g_per_cm3": 2.262, "youngs_modulus_gpa": 145.566, "mean_coordination": 3.526, "mean_bond_length_angstrom": 1.8, "formation_energy_ev_per_atom": -0.423, "pressure_gpa": -5.443, "static_dielectric_constant": 6.765, "refractive_index": 2.112, "bulk_modulus_gpa": 81.445, "shear_modulus_gpa": 60.546, "electronic_dielectric_constant": 4.157, "hse06_gap_between_levels_at_gamma_ev": 2.191, "failures": [], "structure_from_the_learned_potential": {"cubic_cell_side_angstrom": 11.084, "positions_angstrom": {"C": [[8.161, 8.876, 8.912], [6.323, 2.849, 8.295], [6.267, 9.412, 0.702], [7.37, 7.746, 9.717], [3.745, 3.256, 9.319], [8.244, 9.484, 5.574], [3.902, 2.111, 3.674], [7.745, 6.092, 1.16], [2.509, 10.651, 2.8], [5.456, 3.978, 0.092], [9.985, 7.348, 3.523], [0.653, 0.854, 7.737], [1.33, 5.393, 3.395], [2.5, 4.001, 1.064], [10.923, 7.839, 2.695], [4.054, 5.11, 4.882], [2.37, 10.118, 10.844], [2.022, 3.041, 6.078], [7.466, 10.244, 9.088], [0.315, 0.493, 4.432], [4.78, 6.855, 0.323], [1.503, 3.839, 3.375], [1.625, 3.095, 1.989]], "H": [[11.068, 1.128, 6.897], [3.547, 10.284, 2.854], [2.302, 3.724, 6.887], [0.969, 3.202, 5.851], [1.905, 4.669, 0.429], [2.832, 3.461, 8.765], [8.467, 1.097, 6.974], [0.669, 3.374, 3.905], [9.116, 10.165, 5.636], [3.048, 4.691, 1.716], [0.092, 3.441, 8.602], [4.553, 7.722, 0.941], [10.497, 7.529, 9.701], [10.615, 0.493, 5.195], [3.817, 6.361, 0.125], [10.615, 4.632, 6.134], [3.572, 1.334, 4.379], [1.192, 5.791, 2.388], [4.12, 5.147, 5.982], [11.05, 4.937, 0.157], [3.263, 7.529, 3.615]], "N": [[7.972, 3.282, 0.865], [9.136, 10.436, 2.879], [6.724, 1.815, 2.426], [1.858, 9.162, 7.947], [10.6, 8.879, 7.058], [9.162, 8.78, 0.49], [8.208, 3.923, 6.875], [9.952, 1.948, 2.19], [10.703, 10.188, 9.674], [7.708, 1.18, 6.302], [9.099, 1.951, 9.036], [0.071, 10.694, 1.29], [10.141, 5.281, 5.513], [1.4, 7.003, 5.48], [4.581, 8.755, 9.162], [6.229, 3.143, 4.95], [4.793, 0.372, 9.518], [7.486, 5.668, 4.5], [4.01, 1.439, 7.154], [7.522, 8.147, 2.743], [5.802, 5.836, 8.827], [10.358, 4.283, 0.507], [5.299, 10.091, 0.72], [5.59, 10.242, 6.978], [8.361, 4.797, 9.539], [5.682, 0.324, 4.815], [8.531, 0.505, 0.416], [0.791, 8.263, 2.086], [0.382, 1.746, 10.656], [3.683, 1.501, 0.754], [5.789, 4.565, 2.554], [8.301, 6.676, 7.196], [2.818, 0.004, 5.699]], "Si": [[6.901, 10.787, 5.917], [6.978, 2.766, 6.445], [8.804, 8.398, 7.115], [1.559, 9.737, 1.545], [1.683, 10.461, 4.583], [0.339, 10.077, 8.067], [5.735, 1.792, 3.896], [9.699, 8.75, 9.935], [6.376, 3.273, 1.516], [11.074, 2.788, 1.089], [0.646, 0.052, 10.758], [5.508, 7.349, 9.704], [2.917, 9.192, 9.243], [4.749, 1.877, 8.593], [3.784, 3.152, 0.057], [0.105, 6.205, 4.568], [4.044, 0.065, 11.029], [5.403, 4.196, 9.302], [2.309, 1.341, 6.728], [5.684, 10.173, 8.69], [2.989, 3.516, 4.519], [10.501, 0.505, 2.965], [7.573, 6.183, 8.749], [8.34, 0.537, 9.788], [8.325, 1.809, 1.589], [10.894, 2.053, 9.022], [5.856, 5.541, 1.082], [8.563, 9.04, 3.755], [8.108, 3.365, 8.571], [8.09, 6.538, 3.032], [1.107, 8.571, 6.163], [9.352, 10.278, 1.189], [5.903, 4.732, 4.263], [8.49, 5.401, 5.986], [2.695, 6.362, 4.346], [7.637, 7.959, 0.701], [8.681, 4.676, 0.206], [2.831, 1.527, 2.294], [4.473, 0.144, 6.1]]}}, "structure_relaxed_by_dft": {"cubic_cell_side_angstrom": 11.084, "positions_angstrom": {"C": [[8.177, 8.87, 8.9], [6.35, 2.826, 8.292], [6.182, 9.406, 0.679], [7.415, 7.728, 9.733], [3.765, 3.238, 9.331], [8.212, 9.482, 5.559], [3.904, 2.128, 3.663], [7.765, 6.073, 1.158], [2.452, 10.667, 2.871], [5.479, 3.959, 0.083], [9.948, 7.277, 3.503], [0.703, 0.904, 7.771], [1.344, 5.399, 3.399], [2.525, 3.997, 1.113], [10.871, 7.828, 2.67], [4.07, 5.144, 4.864], [2.262, 10.175, 10.943], [2.057, 3.105, 6.104], [7.468, 10.243, 9.07], [0.234, 0.459, 4.477], [4.816, 6.842, 0.319], [1.496, 3.842, 3.392], [1.623, 3.101, 2.012]], "H": [[0.055, 1.16, 6.906], [3.49, 10.292, 2.922], [2.377, 3.776, 6.911], [1.0, 3.297, 5.905], [1.958, 4.7, 0.485], [2.84, 3.395, 8.781], [8.499, 1.101, 6.911], [0.654, 3.387, 3.925], [9.095, 10.15, 5.585], [3.112, 4.649, 1.774], [0.108, 3.496, 8.641], [4.589, 7.712, 0.935], [10.557, 7.551, 9.701], [10.534, 0.463, 5.243], [3.849, 6.38, 0.075], [10.634, 4.685, 6.175], [3.557, 1.348, 4.361], [1.193, 5.788, 2.389], [4.137, 5.183, 5.966], [11.054, 4.927, 0.113], [3.272, 7.581, 3.612]], "N": [[7.98, 3.268, 0.84], [9.039, 10.478, 2.875], [6.737, 1.822, 2.432], [1.852, 9.168, 7.813], [10.561, 8.939, 7.053], [9.167, 8.793, 0.484], [8.193, 3.938, 6.873], [9.946, 1.971, 2.204], [10.65, 10.266, 9.672], [7.721, 1.191, 6.262], [9.138, 1.95, 9.032], [0.007, 10.725, 1.354], [10.15, 5.279, 5.506], [1.394, 7.041, 5.459], [4.649, 8.703, 9.076], [6.226, 3.154, 4.947], [4.778, 0.341, 9.518], [7.5, 5.667, 4.485], [4.035, 1.484, 7.146], [7.49, 8.144, 2.705], [5.845, 5.806, 8.823], [10.369, 4.292, 0.516], [5.209, 10.069, 0.713], [5.576, 10.268, 6.963], [8.389, 4.781, 9.537], [5.675, 0.344, 4.813], [8.53, 0.511, 0.4], [0.749, 8.263, 2.092], [0.373, 1.766, 10.688], [3.693, 1.492, 0.75], [5.788, 4.549, 2.547], [8.323, 6.679, 7.185], [2.802, 0.085, 5.683]], "Si": [[6.885, 10.801, 5.925], [6.975, 2.767, 6.445], [8.805, 8.408, 7.112], [1.542, 9.775, 1.559], [1.641, 10.459, 4.634], [0.389, 10.105, 8.076], [5.727, 1.801, 3.893], [9.729, 8.76, 9.923], [6.391, 3.26, 1.503], [11.077, 2.795, 1.094], [0.663, 0.065, 10.81], [5.529, 7.342, 9.671], [2.795, 8.44, 9.193], [4.776, 1.835, 8.616], [3.792, 3.139, 0.072], [0.11, 6.214, 4.558], [3.894, 0.024, 10.961], [5.421, 4.176, 9.284], [2.326, 1.392, 6.76], [5.657, 10.121, 8.685], [3.013, 3.532, 4.521], [10.463, 0.509, 2.976], [7.608, 6.173, 8.754], [8.441, 0.482, 9.75], [8.335, 1.805, 1.579], [10.926, 2.092, 9.048], [5.869, 5.526, 1.079], [8.43, 9.114, 3.736], [8.137, 3.352, 8.57], [8.127, 6.553, 3.024], [1.124, 8.603, 6.238], [9.328, 10.29, 1.193], [5.921, 4.746, 4.255], [8.498, 5.404, 5.98], [2.694, 6.408, 4.337], [7.669, 7.924, 0.659], [8.693, 4.669, 0.201], [2.828, 1.511, 2.29], [4.458, 0.167, 6.101]]}}, "run_times": ["melt and quenches on learned NEPs in LAMMPS, and an anneal on PET-MAD-S 1.6, 6 runs (112 to 116 atoms): 5,391 to 7,233 s each on 4 vCPUs (AMD EPYC).", "r²SCAN+rVV10 relaxation in VASP, 6 runs (112 to 116 atoms): 354 to 1,349 s each on 16 vCPUs (AMD EPYC, Intel Xeon).", "r²SCAN response to a field in VASP, 3 runs (114 to 116 atoms): 943 to 1,948 s each on 16 vCPUs (AMD EPYC, Intel Xeon).", "r²SCAN response to a field in VASP (again, by damped steps, as the Born charges had missed their sum rule), 3 runs (114 to 116 atoms): 2,232 to 2,338 s each on 16 vCPUs (AMD EPYC, Intel Xeon).", "r²SCAN+rVV10 force constants in VASP, 3 runs (114 to 116 atoms): 457 to 836 s each on 16 vCPUs (AMD EPYC, Intel Xeon).", "r²SCAN+rVV10 elastic constants in VASP, 6 runs (112 to 116 atoms): 798 to 1,083 s each on 16 vCPUs (AMD EPYC, Intel Xeon).", "HSE06 levels in VASP, 4 runs (112 to 116 atoms): 91 to 680 s each on 16 vCPUs (AMD EPYC, Intel Xeon).", "r²SCAN optical spectrum in VASP, 4 runs (112 to 116 atoms): 309 to 811 s each on 16 vCPUs (AMD EPYC).", "r²SCAN response to a field in VASP, with no result: 99 s on 16 vCPUs (AMD EPYC)."]}